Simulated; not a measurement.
{"formula": "ZnAlAsS", "space_group": "R3m", "property": "refractive index and optical absorption", "method": {"name": "r²SCAN by independent particles, moved to HSE06's gap, without excitons, local fields, phonons or spin–orbit coupling", "program": "dft", "known_error": "In our tests on 54 crystals with direct gaps over 1.2 eV, it missed the refractive index measured below the gap by 3% on average, while Abbe numbers were about a quarter too high, and absorption near the edge was often only half the measured."}, "notes": ["The onsets share the error of HSE06's gap. In our tests on 150 semiconductors to which it gave 1 to 4 eV, HSE06 missed the measured gap by 0.3 eV on average, and was up to about 1 eV too narrow in ionic ones.", "The remaining notes are on the crystal's structure and ground state.", "The gap in r²SCAN is typically 20 to 30% too narrow, by our tests."], "caution": "Some of these results are doubtful; see the notes after them.", "values": {"refractive_index_at_long_wavelengths": 2.56, "electronic_permittivity": 6.53, "refractive_index_at_589_nm": 2.72, "birefringence_at_long_wavelengths": 0.004, "birefringence_at_589_nm": 0.004, "abbe_number": null, "onset_of_direct_absorption_at_1_per_μm_eV": 2.86, "onset_above_band_gap_eV": 0.58, "onset_of_direct_absorption_at_10_per_μm_eV": 4.01, "direct_absorption_at_589_nm_per_μm": 0, "efficiency_of_an_ideal_solar_cell_0.5_μm_thick_by_direct_absorption_percent": 8.4}, "structure": {"cell": {"a": 3.932, "c": 19.067}, "sites": [["Zn", "3a", 0, 0, 0], ["Al", "3a", 0, 0, 0.4972], ["As", "3a", 0, 0, 0.8733], ["S", "3a", 0, 0, 0.3762]], "relaxed_in": "r²SCAN", "starting_structure": "a calculated one from the Alexandria database"}, "ground_state": {"method": "r²SCAN", "program": "dft", "energy_above_hull_meV_per_atom": 3, "magnetic_order": "none"}, "notes_on_the_results": {"notes": ["Every transition is moved up by 0.45 eV, which makes the least direct gap 2.27 eV, as in HSE06. That is also its band gap.", "The transition across r²SCAN's least direct gap, at Γ, is allowed: its Kane energy 2|p|²/m is 1.4 eV, as a mean over polarisations (2.1 across c and 0.00 along c). That is summed over the 2 transitions within about 0.03 eV of the lowest.", "Direct absorption that is under 1 per μm, but can still matter in a thick piece, begins at the least direct gap of 2.27 eV.", "Some polarisation reaches 1 per μm at 2.84 eV, and at 3.31 eV all of them do, a spread of 0.47 eV. By axis, it is first reached at 3.31 eV across c and 2.84 eV along c.", "Up to 9 eV, the mean ε₂, smoothed, has a peak of 14 at 5.9 eV.", "The mean index rises by 0.1344 from 656 to 486 nm, for an Abbe number of 12.8, which doesn't count, since the crystal absorbs at or near those wavelengths.", "Sunlight (AM1.5G) offers 9.4 mA/cm² above the band gap of 2.27 eV, of which a film 500 nm thick on a mirror, with no reflection at its front, absorbs 4.7. With only the radiative loss of a perfect absorber with that gap, a film's efficiency would be 8.4%.", "Spin–orbit coupling, which is left out, narrows the band gap by 0.09 eV, and may move the onsets by as much."]}, "run_times": {"this_property": ["HSE06 single point (4 atoms, 108 k-points): 11 s on 16 vCPUs (AMD EPYC).", "r²SCAN single point with independent-particle optics, 2 runs (4 atoms, 196 k-points): 4 s (1 k-point for the optics, 8 empty bands) and 25 s (17 empty bands) on 4 vCPUs (AMD EPYC).", "Together these used 4.9 vCPU-minutes."]}}